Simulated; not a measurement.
{"formula": "TiNbMoCo", "space_group": "F-43m", "property": "magnetic ground state among collinear orders", "method": {"name": "r²SCAN", "program": "dft", "known_error": "On metals of V to Ni other than oxides and halides in our tests, it told rightly whether a magnet has a net moment or is an antiferromagnet in 82 of 96, made strong magnets' net moments 14% too large on average, and gave moments to 13 of 22 that have no magnetic order. Its competing phases and elements may have used any of our builds. Put on one zero, their energies agreed within 0.13 meV per atom in nine of ten, but about one magnetic run in fifty ended in another state."}, "notes": ["The moments are spins alone, and a site's is that within a sphere whose radius is about 0.4 of its atom's shortest bond.", "r²SCAN puts the magnetic metals Cr, Fe and Co too low in energy beside many of their compounds, so one that has been made can seem unstable, most of all where that element is among its competing phases.", "Plain r²SCAN's moments in the antiferromagnetic metals that we tested were about right where the measured ones are large, but 1 to 2 μB too high where those are about 2 μB or less. Plain r²SCAN also gives moments, small or large, to many metals that have no magnetic order."], "caution": "Some of these results are doubtful; see the notes after them.", "structure": {"cell": {"a": 6.215}, "sites": [["Ti", "4a", 0, 0, 0], ["Nb", "4b", 0.5, 0.5, 0.5], ["Mo", "4c", 0.25, 0.25, 0.25], ["Co", "4d", 0.75, 0.75, 0.75]], "relaxed_in": "r²SCAN", "starting_structure": "a calculated one from the Alexandria database"}, "values": {"magnetic_order": "antiferromagnetic", "kind_of_order_is_decided_in_this_method": true, "net_moment_μB_per_formula_unit": 0.0, "site_moments_μB": {"Mo": [0.1, -0.1], "Co": [1.26, -1.26]}, "list_of_orders": [{"order": "the ground state's order (spins opposed in 2/3 of the Co–Co pairs at 4.39 Å and none at 6.21 Å)", "energy_meV_per_magnetic_atom": -50}, {"order": "spins opposed in 2/3 of the Co–Co pairs at 4.39 Å and 1/3 at 6.21 Å", "energy_meV_per_magnetic_atom": -9.6}, {"order": "parallel spins", "energy_meV_per_magnetic_atom": 0}, {"order": "spins opposed in half of the Co–Co pairs at 4.39 Å and all at 6.21 Å", "energy_meV_per_magnetic_atom": 60}]}, "ground_state": {"method": "r²SCAN", "program": "dft", "energy_above_hull_meV_per_atom": 107}, "notes_on_the_results": {"notes": ["By their coarse meshes of k-points, the list's energies can be several meV off.", "Spins are opposed in 2/3 of the Co–Co pairs at 4.39 Å and in none at 6.21 Å. The spins form alternating (100) layers, 3.1 Å apart.", "This is the lowest state found from five collinear starts. The list's distances and energies, per Co, are from rougher runs with fewer k-points, on the structure relaxed from parallel spins. With the full k-points, and relaxed only where that promised a gain, this state lies 52 meV per Co below parallel spins. Relaxing this order promised next to no gain, so its structure is the one to which the parallel start relaxed. The list leaves out the state without moments, which lies at +83."]}}